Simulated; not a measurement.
{"formula": "Cs3Rb2CeF9", "space_group": "P-3m1", "property": "electric field gradients and quadrupole couplings", "method": {"name": "r²SCAN", "program": "dft", "known_error": "In our tests on 74 crystals, 83 quadrupole couplings of various elements lay typically 10% from the measured ones, and within 25% four times in five, though small ones can be far off."}, "notes": ["The gradients are for atoms at rest. Vzz is the tensor's principal value of largest size. A coupling is the size of eQVzz/h, for the isotope's tabulated quadrupole moment Q (Stone, IAEA, INDC(NDS)-0833, 2021). A site's number counts its element's sites in the structure's order.", "Spin–orbit coupling is left out, which can move the gradients at and beside Ce. In our tests it moved some heavy elements' by next to nothing, and Bi's in Bi₂Se₃ by over half.", "The remaining notes are on the crystal's structure and ground state.", "The gap of a halide in r²SCAN is typically 25 to 35% too narrow, by our tests."], "caution": "Some of these results are doubtful; see the notes after them.", "structure": {"cell": {"a": 7.083, "c": 8.752}, "sites": [["Cs", "1a", 0, 0, 0], ["Cs", "2d", "1/3", "2/3", 0.2299], ["Rb", "2d", "1/3", "2/3", 0.8042], ["Ce", "1b", 0, 0, 0.5], ["F", "3e", 0.5, 0, 0], ["F", "6i", 0.1395, 0.8605, 0.6505]], "relaxed_in": "r²SCAN", "starting_structure": "a calculated one from the Alexandria database"}, "values": {"sites": {"Cs1": {"Vzz_1e21_V_per_m2": 3.27, "asymmetry": 0.0, "isotope": "133Cs", "quadrupole_coupling_size_MHz": 0.271, "highest_NQR_line_MHz": 0.058}, "Cs2": {"Vzz_1e21_V_per_m2": -3.97, "asymmetry": 0.0, "isotope": "133Cs", "quadrupole_coupling_size_MHz": 0.329, "highest_NQR_line_MHz": 0.07}, "Rb": {"Vzz_1e21_V_per_m2": -0.162, "asymmetry": 0.0, "Vzz_axis": "along c", "isotope": "87Rb", "quadrupole_coupling_size_MHz": 0.524, "highest_NQR_line_MHz": 0.262}, "Ce": {"Vzz_1e21_V_per_m2": -10.9, "asymmetry": 0.0}, "F1": {"Vzz_1e21_V_per_m2": -1.71, "asymmetry": 0.92}, "F2": {"Vzz_1e21_V_per_m2": 1.6, "asymmetry": 0.16}}}, "ground_state": {"method": "r²SCAN", "program": "dft", "energy_above_hull_meV_per_atom": 59, "magnetic_order": "none"}, "notes_on_the_results": {"notes": ["Where the asymmetry is near 1, Vzz's sign and axis say little."]}, "run_times": {"this_property": ["r²SCAN single point with electric field gradients (15 atoms, 135 k-points): 54 s on 4 vCPUs (Intel Xeon)."]}}